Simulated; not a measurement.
{"formula": "SrFeF4", "space_group": "I4/mcm", "property": "magnetic ordering temperature, exchange couplings and magnons", "method": {"name": "r²SCAN+U (U = 2.5 eV on Fe) fit to collinear orders' energies, with a classical Monte Carlo", "program": "The DFT code and UppASD 6.0.2", "known_error": "On oxides and fluorides with a U it was mostly too low, and came within a quarter of the measured ordering temperature for 7 of 9 in our first test but only 1 of 11 in a second, where it gave 0.1 to 2 times the measured one, and it was far too high for a ferromagnetic iodide."}, "notes": ["These values belong to the calculated collinear order, which may well not be the real one, and another order would have others.", "The couplings are from the energies of collinear orders, with the relaxed crystal held. 14 runs were made, in cells of up to 24 atoms. The k-meshes have 30 to 75 points.", "The magnons are from linear spin-wave theory without anisotropy.", "The Curie–Weiss temperature is much rougher than an ordering temperature, and can have the wrong sign where couplings compete.", "A coupling's neighbours are the number of such pairs that an atom of its first site has, on average.", "With the same couplings, quantum spins S would have mean-field and Curie–Weiss temperatures (S + 1)/S times as large as these classical ones.", "With a U the couplings and magnons may still be too strong. Classical spins order too low, which can hide that in the temperature.", "The remaining notes are on the crystal's structure and ground state.", "In our tests on five chlorides and bromides, the gap in r²SCAN with a U was up to 1.5 eV too narrow. We have tested no fluoride, whose gap may be several eV too narrow.", "r²SCAN+U can choose the wrong magnetic order, or give one to a crystal that really has none."], "caution": "Some of these results are doubtful; see the notes after them.", "structure": {"cell": {"a": 5.697, "c": 10.898}, "sites": [["Sr", "4a", 0, 0, 0.25], ["Fe", "4d", 0, 0.5, 0], ["F", "16l", 0.1767, 0.6767, 0.1261]], "relaxed_in": "r²SCAN+U (U = 2.5 eV on Fe)", "starting_structure": "a calculated one from the Alexandria database"}, "values": {"neel_temperature_K": 1.2, "mean_field_temperature_K": 1.5, "curie_weiss_temperature_K": -1.8, "model_keeps_the_order": true, "magnon_bandwidth_meV": 0.21, "fastest_magnon_speed_km_per_s": 0.13, "slowest_magnon_speed_km_per_s": 0.08, "mean_spins_with_what_they_induce_μB": {"Fe": 4.0}, "chief_couplings": [{"pair": "Fe–Fe", "distance_Å": 4.03, "neighbours": 4, "spins": "opposed", "J_meV": -0.05}, {"pair": "Fe–Fe", "distance_Å": 5.7, "neighbours": 4, "spins": "parallel", "J_meV": -0.01}, {"pair": "Fe–Fe", "distance_Å": 6.78, "neighbours": 4, "spins": "opposed", "J_meV": -0.04}, {"pair": "Fe–Fe", "distance_Å": 6.78, "neighbours": 4, "spins": "opposed", "J_meV": -0.02}, {"pair": "Fe–Fe", "distance_Å": 8.06, "neighbours": 2, "spins": "parallel", "J_meV": -0.01}]}, "ground_state": {"method": "r²SCAN+U", "program": "dft", "energy_above_hull_meV_per_atom": 58, "magnetic_order": "antiferromagnetic", "kind_of_order_is_decided_in_this_method": false}, "notes_on_the_results": {"notes": ["They are fitted to E = −Σ J e·e over pairs of unit vectors, so a positive J favours parallel spins. There are 7 couplings, out to 8.1 Å, which take in those of longer bonds. Of the couplings, 2 are too small to tell from none, and taken as none. The fit has no separate term for one bond within that reach, at 8.06 Å, so its coupling is either missing or taken in by others. The fit misses the energies by 0.00 meV per spin, where those energies span 0.42 meV per spin.", "All of one atom's couplings add up to: Fe +0.38 meV. In such a sum each counts as positive where it favours this order. In the model, parallel spins lie 0.42 meV per spin above this order, with the structure held.", "In the model this order is stable against every small turn, so no spiral, canting or other order lies lower.", "The remaining notes are on the crystal's structure and ground state.", "Another structure of this formula, one built by analogy with a form of BaFeF₄, in space group Cmc2_1, lies 24 meV per atom below the crystal.", "The magnetic order is undecided, since the lowest states are too close to rank with confidence."]}, "run_times": {"this_property": ["r²SCAN+U single point, 11 runs (spin-polarised): from 11 s (12 atoms, 75 k-points) to 30 s (24 atoms, 32 k-points) on 4 vCPUs (AMD EPYC), summing to 4.1 min.", "r²SCAN+U single point, 3 runs (24 atoms, 30 k-points, spin-polarised): 11 to 16 s each on 16 vCPUs (AMD EPYC), summing to 40 s.", "UppASD, classical Heisenberg Monte Carlo temperature scan with the model's ground state and spin waves (4 spins and 36 couplings per cell, supercells of some thousands of spins): 20 s on 16 vCPUs (AMD EPYC).", "Together these used 33 vCPU-minutes."]}}